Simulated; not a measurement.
{"formula": "NiPtZn3Sn2", "space_group": "P6_3/mmc", "property": "dilute substitutional solute", "of": {"solute": "Bi"}, "method": {"name": "r²SCAN supercell, relaxed in a fixed cell and corrected for its strain", "program": "dft", "known_error": "In pure non-magnetic metals, plain r²SCAN missed 22 measured heats of solution by 0.13 eV on average and up to 0.5, 32 changes of volume by 0.6 Å³ and up to 3.8, with transition metals' the worst, and 18 bindings with a vacancy by 0.07 eV and up to 0.2, and all three heats at saturation were 0.3 to 0.7 eV too high; no compound was checked."}, "notes": ["One atom of Bi took the place of one of Sn or Zn or Pt or Ni in a supercell of 98 atoms that repeats every 11.2 Å, and the atoms were relaxed in the fixed cell. Each of five unlike sites was calculated.", "An element's sites are numbered in the order in which the structure lists them.", "The values leave out spin–orbit coupling."], "values": {"replaces": "Sn", "heat_of_solution_from_its_element_eV": 0.6, "chemical_potential_of_the_replaced_atom_for_that_heat_from_its_element_eV": -0.09, "heat_of_solution_at_saturation_eV": 0.6, "change_of_volume_Å3_per_solute_atom": 5.4}, "structure": {"cell": {"a": 4.224, "c": 15.436}, "sites": [["Ni", "2c", "1/3", "2/3", 0.25], ["Pt", "2a", 0, 0, 0], ["Zn", "2d", "1/3", "2/3", 0.75], ["Zn", "4e", 0, 0, 0.1716], ["Sn", "4f", "1/3", "2/3", 0.0797]], "relaxed_in": "r²SCAN", "starting_structure": "a calculated one, made by putting other elements into a structure from the Materials Project or the Crystallography Open Database and relaxing it with the learned potential PET-OMat"}, "ground_state": {"method": "r²SCAN", "program": "dft", "energy_above_hull_meV_per_atom": 7, "magnetic_order": "none"}, "notes_on_the_results": {"notes": ["Its heat of solution on Sn is 0.60 eV, counted from rhombohedral Bi (space group R-3m). That is for the growth of the host that favours the solute most, with a chemical potential, counted from the element at 0 K, of −0.09 eV for Sn, in equilibrium with solid Ni₂Zn₃Sn₂ (structure by analogy), solid Ni₁₆Zn₅₃ from the Materials Project and solid NiZn from the Materials Project. The heat would be 1.37 eV on Zn1, 2.09 eV on Zn2, 2.13 eV on Pt and 2.40 eV on Ni, in the growth that favours each. So those differences needn't be site preferences. The Bi prefers the site of Sn to that of Zn1 by 0.78 eV where the host is grown poorest in Sn, the site of Sn to that of Zn1 by 0.79 eV where it is poorest in Zn, and the site of Sn to that of Zn1 by 0.74 eV where it is poorest in Pt or Ni. None of the compounds of Bi that were calculated would form first in that growth, so the heat at saturation is the same. The higher the heat at saturation, the less dissolves.", "With the Bi on Sn, relaxing moves the nearest atoms: 1 Ni by 0.08 Å outwards; 3 Pt by 0.06 Å outwards; 3 Zn by 0.09 Å outwards. The Bi ends 0.03 Å off the site, and as nearest neighbours has 1 Ni at 2.67 Å, 3 Pt at 2.81 Å and 3 Zn at 2.89 Å. By the cell's stress and the host's bulk modulus, each atom of Bi would swell the crystal by 5.4 Å³, or 32% of a mean atom's volume. This state has no moments, and no run started with one on the solute.", "On Zn1 the Bi would change the volume by +15.8 Å³, and has 3 Ni at 2.57 Å and 6 Zn at 2.91 Å. On Zn2 it would change the volume by +19.2 Å³, and has 4 Zn at 2.64 to 2.89 Å, 3 Ni at 2.74 Å, 1 Pt at 2.78 Å and 3 Sn at 3.02 Å. On Pt it would change the volume by +22.6 Å³, and has 2 Zn at 2.80 Å and 6 Sn at 3.01 Å. On Ni it would change the volume by +33.2 Å³, and has 9 Zn at 2.70 to 2.99 Å and 2 Sn at 3.00 Å.", "No site between the atoms was calculated. Each cell was relaxed again after the Bi had been pushed 0.3 Å off its place, so that no symmetry could hold it. That gained no more than 0.02 eV. A lower form may still have been missed. Zero-point motion and the entropy of vibrations are left out."]}, "run_times": {"this_property": ["Choice of a supercell: 2 s on 16 vCPUs (AMD EPYC).", "r²SCAN single point, 13 runs: from 11 s (14 atoms, 756 k-points) to 14 min (98 atoms, 108 k-points) on 16 vCPUs (Intel Xeon), summing to 61 min.", "r²SCAN relaxation in a fixed cell, 15 runs (98 atoms, 18 k-points): from 92 s (4 steps) to 9.0 min (5 steps) on 16 vCPUs, summing to 58 min.", "Together these used 32 vCPU-hours.", "Its runs, timed or not, include those on the perfect crystal, but not any shared ones behind its elements' energies and its competing phases."]}}